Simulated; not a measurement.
{"formula": "TiSnF6", "space_group": "C2/m", "property": "Bader charges", "method": {"name": "r²SCAN, with Bader's analysis of the density", "program": "our DFT code", "known_error": "In our tests on over 100 crystals, our DFT code's and VASP's mean charges of an element differed by 0.01 e in the median, and by about 0.3 e at most, in perchlorates, where our DFT code's match a calculation with all the electrons."}, "notes": ["A Bader charge is not an oxidation state: in a salt it's usually smaller, and in an alloy it also counts how the atoms share the space.", "Our own script averages the atoms' charges, and gives any maximum of the density on a bond between two like atoms of a non-metal or metalloid to those atoms.", "The values leave out spin–orbit coupling.", "The remaining notes are on the crystal's structure and ground state.", "The gap of a halide in r²SCAN is typically 25 to 35% too narrow, by our tests."], "caution": "The crystal's structure or ground state is in some doubt; see the notes after the results.", "structure": {"cell": {"a": 9.772, "b": 6.036, "c": 5.734, "beta": 124.14}, "sites": [["Ti", "2a", 0, 0, 0], ["Sn", "2d", 0, 0.5, 0.5], ["F", "4i", 0.2185, 0, 0.0991], ["F", "8j", 0.056, 0.2195, 0.2712]], "relaxed_in": "r²SCAN", "starting_structure": "a calculated one from the Alexandria database"}, "values": {"mean_charges_e": {"Ti": 2.55, "Sn": 1.76, "F": -0.72}, "mean_basin_volumes_Å3": {"Ti": 6.5, "Sn": 20.5, "F": 16.7}}, "ground_state": {"method": "r²SCAN", "program": "our DFT code", "energy_above_hull_meV_per_atom": 45, "magnetic_order": "none"}, "notes_on_the_results": {"notes": ["The basins leave out 9% of the cell, where the density is under 0.001 electrons per bohr³.", "The remaining notes are on the crystal's structure and ground state.", "The crystal's relaxation moved far from the starting structure.", "The crystal lies 45 meV per atom above another structure of this formula, one from our own calculations in space group P-1."]}, "run_times": {"this_property": ["Our DFT code, r²SCAN single point with Bader charges (8 atoms, 288 k-points): 21 s on 4 vCPUs (Intel Xeon)."]}}